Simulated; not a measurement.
{"formula": "CaAl2GeO6", "space_group": "R-3", "property": "Bader charges", "method": {"name": "r²SCAN, with Bader's analysis of the density", "program": "our DFT code", "known_error": "In our tests on over 100 crystals, our DFT code's and VASP's mean charges of an element differed by 0.01 e in the median, and by about 0.3 e at most, in perchlorates, where our DFT code's match a calculation with all the electrons."}, "notes": ["A Bader charge is not an oxidation state: in a salt it's usually smaller, and in an alloy it also counts how the atoms share the space.", "Our own script averages the atoms' charges, and gives any maximum of the density on a bond between two like atoms of a non-metal or metalloid to those atoms.", "The remaining notes are on the crystal's structure and ground state.", "The gap in r²SCAN is typically 20 to 30% too narrow, by our tests."], "values": {"mean_charges_e": {"Ca": 1.66, "Al": 2.58, "Ge": 2.52, "O": -1.56}, "mean_basin_volumes_Å3": {"Ca": 13.1, "Al": 3.2, "Ge": 6.1, "O": 14.8}}, "structure": {"cell": {"a": 4.883, "c": 16.606}, "sites": [["Ca", "3a", 0, 0, 0], ["Al", "6c", 0, 0, 0.177], ["Ge", "3b", 0, 0, 0.5], ["O", "18f", 0.0049, 0.3449, 0.7737]], "relaxed_in": "r²SCAN", "starting_structure": "a calculated one from the Open Quantum Materials Database"}, "ground_state": {"method": "r²SCAN", "program": "our DFT code", "energy_above_hull_meV_per_atom": 75, "magnetic_order": "none"}, "run_times": {"this_property": ["Our DFT code, r²SCAN single point with Bader charges (10 atoms, 432 k-points): 14 s on 4 vCPUs (AMD EPYC)."]}}